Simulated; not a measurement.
{"film": "amorphous In–Ga–Zn oxide (In:Ga:Zn = 3:1:2)", "defect": "one added H", "method": "Plane-wave PAW DFT in VASP 6.6.1, with the potentials In_d, Ga_d_GW, Zn, O and H, at 450 eV, in a periodic amorphous cell of about 72 metal atoms, made self-consistent at the one k-point (¼, ¼, ¼). Each run begins with a rough one in PBEsol, which in a charged cell gives a BRMIX warning, as it starts from neutral atoms. Every run is a single point at a structure that r²SCAN relaxed in our DFT code, in a cell that a learned potential had quenched. A defect's structure is a minimum from a search about one site. It needn't be the lowest there, nor its charge the stable one. The cell has one defect for about 100 O, and a uniform background cancels any charge. Its O are matched to the perfect film's by the least movement, which also names any vacant site, and a distance from the defect is from the nearest of that site and its H. r²SCAN and LAK are meta-GGAs, and HSE06 is a screened hybrid. A shift is a core electron's binding energy, as XPS sees it, less its element's mean in the perfect cell. An initial-state shift has no hole, and is that of the depth of r²SCAN's 1s level, for the metals too. A shift with the hole comes from the cost in total energy of taking an electron from one atom's O 1s, In 3d, Ga 2p or Zn 2p shell and out of the cell, while the valence electrons relax, without spin, and the atoms and the other core electrons are held. That cost less the 1s level's depth is set against its mean over eight O, or two atoms of that metal, drawn at random from the perfect cell, and the difference is added to the initial-state shift. A defect's cell is aligned with the perfect one on the levels of the half of the atoms that lie furthest from the defect. The atoms described are any hydroxyl's O, the nearest metal to any H on metal and, where electrons are trapped, the nearby metal or pair of metals whose spheres gain most s electrons in r²SCAN. Beside an H, those must also match the metals that hold the electrons in our DFT code. If that leaves no O or no metal, the most changed one is added, which is that within 4 Å whose 1s level the defect moves most, up or down. In, Ga and Zn count as bonded to O within 2.65, 2.35 and 2.5 Å, and to H within 2.45, 2.2 and 2.25, and H to O within 1.3.", "film's_making": "The film is modelled by 7 cubic, periodic and stoichiometric cells of 168 atoms, with no surface and no hydrogen of their own. A learned potential cooled each from a melt, at 10 K/ps from 1,900 to 700 K, at no pressure. 1 more of this film's cells was dropped for beginning to crystallise. r²SCAN relaxed the cells to zero pressure, though a cube keeps a shear stress of about 1 GPa, and aged them: it put a vacancy (neutral, and +2) or a proton at each O, or a hydride beside each metal atom, relaxed, undid that and relaxed again, and kept any form that was over 0.04 eV lower with no O–O or metal–metal bond. A wider search can still find lower ones. A sputtered or ALD film isn't made so, and its structure may differ.", "known_errors": "An initial-state shift can have the wrong sign beside a defect: in our first 450 or so defects, r²SCAN's hole added 0.4 to 1.0 eV at a hydroxyl, and took 0.3 to 1.0 eV from a metal with trapped electrons, 0.2 ± 0.1 from a hydride's metal and 0.1 ± 0.2 from an O beside a vacancy. Beside a charged defect that was alone, with no free carriers, the shifts would be roughly 0.2 eV higher for each positive charge and lower for each negative one, which can be 100% of them, and that isn't added. The few drawn atoms leave the zero of the shifts with a hole unsure by about 0.04 eV, or 8% of a shift of 0.5 eV. In five defects' cells, a cutoff of 600 eV or four k-points moved r²SCAN's shifts by at most 0.01 eV, or 2% of their mean size. Between gases, such shifts were within about 5% of those of PySCF with all electrons, though each metal had only two or three gases. No larger cell was tried, and no second code has repeated a film.", "lab_check": "Against hydroxyls' measured O 1s shifts in eight crystalline hydroxides and oxyhydroxides, r²SCAN's were 14% (0.16 eV) off on average, mostly too small, which passes our bar of 25%. LAK's and HSE06's were 12% off. In amorphous InGaZnO₄, ZnGa₂O₄ and ZnAl₂O₄, seven separations of O 1s from a metal's line, less the same in that metal's own oxide, were 92% (0.23 eV) off in r²SCAN, which misses that bar, though the sources themselves scatter by 0.1 to 0.3 eV. The shifts of metal–metal bonds in GaSe and InSe had the right sign and were 33% too small, but are too few for a test. No shift at a vacancy or a hydride was checked.", "series": "XPS shifts: added H atoms in amorphous In–Ga–Zn oxide (In:Ga:Zn = 3:1:2)", "cell": {"name": "cell 1, site 120", "atoms_with_no_defect": "In36 Ga12 Zn24 O96", "side_Å": 12.97, "film's_density_g/cm³": 6.19}, "charge": "−1", "hydrogen_is": "a hydroxyl", "atoms_within_4_Å_of_the_defect_or_described_below,_by_their_numbers_in_this_cell,_xyz_in_Å": "H 168: 0.00 0.00 0.00; O 141: 0.50 0.12 0.84; O 134: -1.63 -0.47 -0.76; O 107: 1.06 -0.14 -2.05; Zn 49: -0.35 -1.45 -1.86; Zn 64: 1.04 1.68 -1.44; Zn 51: 2.51 0.08 0.60; In 12: -0.52 1.94 1.64; In 3: -2.11 -1.16 1.14; Zn 69: 1.05 -2.62 0.61; O 116: 0.51 2.86 0.04; O 148: -2.17 0.69 2.02; Zn 71: -2.78 1.09 -1.01; O 126: -0.69 -2.74 1.55; O 139: 2.72 -1.85 -0.10; O 120: 2.91 1.58 -0.62; O 74: 0.02 -3.27 -1.10; O 130: -1.71 2.60 -1.61; In 28: 2.88 -1.09 -2.13; In 20: 1.82 0.05 3.48", "about_this_form": ["In r²SCAN this form's highest filled level lies over the conduction edge or within 0.3 eV of it, so in a larger cell the band may take its electrons.", "Its H is bonded as at charge +1, and metals nearby trap the two further electrons. Except in Ga-rich films with no In, such forms nearly always lie over their site's form at +1 in HSE06, even with the Fermi level at the conduction edge."], "atoms": [{"line": "O 1s of atom 141", "is": "a hydroxyl's O", "neighbours_(and_how_many_O_each_metal_has)": "Zn at 2.02 Å (4 O), In at 2.24 Å (5 O); H at 0.985 Å", "from_the_defect_Å": 0.98, "in_the_perfect_film": "Zn at 1.98 Å (4 O), In at 2.06 Å (5 O), In at 2.21 Å (5 O)", "moved_from_there_Å": 0.91, "initial-state_shift_in_r²SCAN_eV": 0.48, "of_which_the_change_from_the_perfect_film_eV": 0.59, "shift_with_the_hole_eV": {"r²SCAN": 0.88, "LAK": 0.98, "HSE06": 0.83}}, {"line": "In 3d of atom 20", "is": "a metal with a share of the trapped electrons", "neighbours": "O at 2.15, 2.22 and 2.49 Å; nearest metal Zn at 2.96 Å", "from_the_defect_Å": 3.93, "in_the_perfect_film": "O at 2.05, 2.06, 2.19, 2.30 and 2.32 Å; nearest metal Zn at 2.94 Å", "moved_from_there_Å": 0.59, "s_electrons_gained_in_r²SCAN": 0.31, "initial-state_shift_in_r²SCAN_eV": 0.02, "of_which_the_change_from_the_perfect_film_eV": -0.29, "shift_with_the_hole_eV": {"r²SCAN": -0.84, "LAK": -0.82, "HSE06": -0.98}}], "other_atoms_within_4_Å": {"columns": "the atom (and its neighbours), its distance from the defect in Å, its initial-state shift in r²SCAN, and the change in that from the perfect film, in eV", "rows": ["O 134 (InZn2) 1.86 -0.29 0.05", "O 107 (InZn2) 2.31 -0.32 -0.17", "Zn 49 (4 O) 2.38 0.10 0.06", "Zn 64 (4 O) 2.45 0.11 -0.12", "Zn 51 (4 O) 2.58 0.37 0.22", "In 12 (5 O) 2.60 0.10 0.12", "In 3 (4 O) 2.67 0.63 0.13", "Zn 69 (4 O) 2.89 0.74 0.07", "O 116 (In3Zn) 2.90 0.03 -0.03", "O 148 (In3) 3.05 0.25 0.01", "Zn 71 (4 O) 3.15 -0.43 0.02", "O 126 (In3Zn) 3.22 0.88 0.07", "O 139 (In2Zn2) 3.29 0.46 -0.06", "O 120 (In2Zn2) 3.37 -0.16 -0.01", "O 74 (InGaZn2) 3.45 0.45 0.08", "O 130 (InZn3) 3.50 -0.46 0.04", "In 28 (5 O) 3.75 0.12 -0.13"]}, "initial-state_shifts_in_r²SCAN_of_the_cell's_95_O_other_than_a_hydroxyl's": {"mean_change_from_the_perfect_film_of_the_9_within_4_Å_eV": 0.0, "greatest_eV": {"here": 0.88, "at_the_same_sites_in_the_perfect_film": 0.81}, "number_over_+0.8_eV": {"here": 1, "at_the_same_sites_in_the_perfect_film": 1}}, "rough_addition_to_the_shifts_beside_the_defect_if_it_were_alone,_with_no_background_or_free_carriers,_as_a_point_charge_in_the_film's_calculated_static_permittivity_eV": -0.19, "mean_seconds_for_one_hole_on_16_vCPUs,_with_the_last_two_starting_from_r²SCAN's_orbitals": {"the start in PBEsol": 224, "r²SCAN": 417, "LAK": 563, "HSE06": 2593}, "run_times": ["r²SCAN ground state, with core levels and field gradients, in VASP, 2 runs (168 to 169 atoms): 529 to 961 s each on 16 vCPUs (AMD EPYC).", "single points with a core hole in r²SCAN, then LAK, then HSE06, in VASP, 2 runs (169 atoms): 2,260 to 5,337 s each on 16 vCPUs (AMD EPYC).", "LAK ground state, with core levels and field gradients, in VASP (169 atoms): 597 s on 16 vCPUs (Intel Xeon).", "HSE06 ground state, with core levels and field gradients, in VASP (169 atoms): 3,438 s on 16 vCPUs (Intel Xeon)."]}